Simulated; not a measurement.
{"formula": "Ag3CuIn4Te8", "space_group": "P-4", "property": "Seebeck coefficient against doping and temperature", "of": {"carriers": "electrons"}, "method": {"name": "Boltzmann equation at a constant relaxation time, on r²SCAN's bands with spin–orbit coupling and without rVV10", "program": "The DFT code and BoltzTraP2 26.3.1", "known_error": "In our tests on 18 doped crystals with gaps under 1 eV in r²SCAN, it missed 76 measured coefficients by 24 μV/K in the median, and nine in ten by under 100. Our checks add no k-points between the lines that a note describes, so a value can occasionally be off by several times what they show, above all where many bands cross near an edge, as in a supercell."}, "notes": ["The undoped values hang on the gap, and the coefficient above all on the assumption that electrons and holes have the same relaxation time. At 300 K they hold only for a perfect crystal, since a real one's defects can outnumber so few carriers.", "Each mass is that of one parabolic band with as many electrons and the same conductivity or Seebeck coefficient. Those are of the electrons alone, and count the undoped crystal's own among them.", "The values without an axis are for grains of all orientations side by side.", "While one sign of carrier conducts, the coefficient depends on how the relaxation time changes with energy, and not on its length. The second set of values has scattering in proportion to the density of states, which in doped crystals missed measurements by more, nearly always falling short, and sometimes had the wrong sign.", "Doping only moves the Fermi level in the static crystal's bands, which is crude at 10²¹ per cm³. Phonon drag and polarons are left out, and whether the crystal can be so doped or so heated isn't calculated.", "The remaining notes are on the crystal's structure and ground state.", "The ground state's two gaps alone don't show whether spin–orbit coupling has inverted the bands.", "r²SCAN+rVV10 puts Cu's and Ag's filled d levels too high, so such a compound's gap is typically 0.6 to 1.1 eV too narrow, and can close.", "With spin–orbit coupling a gap in r²SCAN+rVV10 is usually too narrow, unless the bands are inverted, so it needn't be nearer the real one than the gap without."], "caution": "Some of these results are doubtful; see the notes after them.", "values": {"net_doping_per_cm3": [1e+18, 1e+19, 1e+20, 1e+21], "seebeck_coefficient_microvolt_per_K": {"300 K": [-143, -50, null, null], "600 K": [-226, -99, null, null], "900 K": [-180, -152, -111, null]}, "seebeck_coefficient_with_scattering_by_density_of_states_microvolt_per_K": {"300 K": [-84, -7, null, null], "600 K": [-155, -26, null, null], "900 K": [-156, -56, 38, null]}, "seebeck_coefficient_by_axis_microvolt_per_K": {"a": {"300 K": [-143, -50, null, null], "600 K": [-226, -100, null, null], "900 K": [-180, -154, -118, null]}, "c": {"300 K": [-142, -49, null, null], "600 K": [-224, -98, null, null], "900 K": [-178, -147, -94, null]}}, "conductivity_over_relaxation_time_1e18_per_ohm_m_s": {"300 K": [0.4, 2.6, null, null], "600 K": [0.34, 2.4, null, null], "900 K": [0.59, 2.1, 9.8, null]}, "conductivity_over_relaxation_time_by_axis_1e18_per_ohm_m_s": {"a": {"300 K": [0.4, 2.6, null, null], "600 K": [0.35, 2.4, null, null], "900 K": [0.59, 2.1, 10, null]}, "c": {"300 K": [0.4, 2.5, null, null], "600 K": [0.34, 2.3, null, null], "900 K": [0.57, 2.0, 8.9, null]}}, "undoped_seebeck_coefficient_microvolt_per_K": {"300 K": -459, "600 K": -222, "900 K": -151}, "undoped_seebeck_coefficient_with_scattering_by_density_of_states_microvolt_per_K": {"300 K": -560, "600 K": -268, "900 K": -177}, "undoped_seebeck_coefficient_by_axis_microvolt_per_K": {"a": {"300 K": -461, "600 K": -223, "900 K": -151}, "c": {"300 K": -455, "600 K": -222, "900 K": -152}}, "undoped_conductivity_over_relaxation_time_1e18_per_ohm_m_s": {"300 K": 0.0013, "600 K": 0.096, "900 K": 0.48}, "undoped_conductivity_over_relaxation_time_by_axis_1e18_per_ohm_m_s": {"a": {"300 K": 0.0013, "600 K": 0.096, "900 K": 0.48}, "c": {"300 K": 0.0013, "600 K": 0.095, "900 K": 0.47}}, "undoped_carriers_of_each_sign_per_cm3": {"300 K": 2500000000000000.0, "600 K": 2.4e+17, "900 K": 1.6e+18}, "fermi_level_above_the_conduction_band_bottom_eV": {"300 K": [0.05, 0.22, null, null], "600 K": [0.01, 0.2, null, null], "900 K": [0.0, 0.16, 0.46, null]}, "conductivity_mass_in_electron_masses": {"300 K": [0.071, 0.11, null, null], "600 K": [0.086, 0.12, null, null], "900 K": [0.11, 0.14, 0.29, null]}, "seebeck_mass_in_electron_masses": {"300 K": [0.057, 0.077, null, null], "600 K": [0.065, 0.083, null, null], "900 K": [0.082, 0.1, 0.29, null]}, "highest_power_factor_over_relaxation_time_1e10_W_per_m_K2_s": {"300 K": 0.82, "600 K": 4.7, "900 K": 14}, "doping_at_that_power_factor_per_cm3": {"300 K": 1e+18, "600 K": 9e+19, "900 K": 1e+20}, "seebeck_coefficient_at_that_power_factor_microvolt_per_K": {"300 K": -129, "600 K": -69, "900 K": -112}, "with_a_coefficient_of_at_least_100_microvolt_per_K": {"highest_power_factor_over_relaxation_time_1e10_W_per_m_K2_s": {"600 K": 2.3}, "doping_at_that_power_factor_per_cm3": {"600 K": 6e+18}, "seebeck_coefficient_at_that_power_factor_microvolt_per_K": {"600 K": -121}}, "gap_of_these_bands_eV": 0.34}, "structure": {"cell": {"a": 6.39, "c": 12.734}, "sites": [["Ag", "1a", 0, 0, 0], ["Ag", "2g", 0, 0.5, 0.2578], ["Cu", "1d", 0.5, 0.5, 0.5], ["In", "1b", 0, 0, 0.5], ["In", "1c", 0.5, 0.5, 0], ["In", "2g", 0, 0.5, 0.7464], ["Te", "4h", 0.2424, 0.2506, 0.1276], ["Te", "4h", 0.2641, 0.7336, 0.3834]], "relaxed_in": "r²SCAN+rVV10", "starting_structure": "a calculated one from the Materials Project"}, "ground_state": {"method": "r²SCAN+rVV10", "program": "dft", "energy_above_hull_meV_per_atom": 5, "magnetic_order": "none"}, "notes_on_the_results": {"notes": ["The undoped crystal's own electrons and holes change the coefficient by 10 μV/K or more up to 10¹⁸ per cm³ at 600 K and up to 10¹⁸ at 900 K, and the second set's often at heavier doping and lower temperature too. Those values hang on the gap, and on giving electrons and holes the same relaxation time. r²SCAN usually makes a gap too narrow. HSE06 gives these bands a gap of 0.77 eV.", "The bands have a gap of 0.34 eV, against a gap of 0.53 eV without spin–orbit coupling.", "The sums count the calculated bands' states within 1.2 eV of the band edges, with BoltzTraP2's limit on the Fermi function's argument (fd._FD_XMAX) set to 60. For the second set, our script finds the mean squared velocity at each energy in bins of 0.005 meV, on up to eight randomly shifted k-meshes.", "BoltzTraP2 interpolated the bands from 464 k-points that symmetry leaves distinct, and misses further points near the edges by about 1 meV. The crystal's lattice planes lie up to 12.7 Å apart, so each k-point near a band edge was put on a line of 16 across the zone, at right angles to those planes. As a check, the sums were repeated with lines of half as many, and with a Fourier series that is smoother from one line to the next, each time with other random shifts. That changes the given tables of Seebeck coefficients and conductivities by 2% or less, with a coefficient's size taken as at least 86 μV/K and at most 500.", "A null Seebeck coefficient at one doping is where the Fermi level would lie over 0.5 eV beyond the gap, which wasn't calculated.", "The highest power factor is sought among the dopings of 10¹⁷ to 10²¹ per cm³ that give the coefficient the carriers' own sign, and leave the Fermi level within 0.5 eV of the gap. At 600 and 900 K it is still rising at one of those limits. At 600 K its coefficient is under 100 μV/K in size, so the carriers' own conduction of heat would leave a poor thermoelectric."]}, "run_times": {"this_property": ["r²SCAN single point, 2 runs (16 atoms): 14 s (16 k-points) and 37 s (64 k-points) on 4 vCPUs (AMD EPYC).", "r²SCAN single point with band energies (16 atoms, 64 k-points, bands at 54 k-points): 29 s on 16 vCPUs (AMD EPYC).", "r²SCAN single point with band energies (16 atoms, 64 k-points, bands at 3 k-points): 37 s on 4 vCPUs (AMD EPYC).", "r²SCAN+SOC single point with band energies, 4 runs (16 atoms, 75 k-points): from 49 s (bands at 16 k-points) to 1.7 min (bands at 65 k-points) on 16 vCPUs (AMD EPYC), summing to 5.0 min.", "r²SCAN+SOC single point with band energies, 3 runs (16 atoms, 75 k-points): from 6.4 min (bands at 117 k-points) to 7.5 min (bands at 116 k-points) on 16 vCPUs (Intel Xeon), summing to 21 min.", "BoltzTraP2, band interpolation and Boltzmann transport, 3 runs (16 atoms, 24 bands): from 20 s to 28 s (both of those: 464 irreducible k-points) on 4 vCPUs (AMD EPYC), summing to 73 s.", "Together these used 7.3 vCPU-hours."]}}